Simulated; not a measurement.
{"formula": "AlTeSe4", "space_group": "P2/m", "property": "optical response and colour of a metal", "method": {"name": "r²SCAN+rVV10", "program": "dft", "known_error": "In our tests on 21 metals, its reflectance near 633 nm missed the measured one by 4 percentage points in the median, but by 19 to 28 in copper, TiN and AuAl₂, and in an earlier test by 38 in VN."}, "notes": ["The spectrum is that of independent particles, without local fields or spin–orbit coupling. The free electrons' damping isn't calculated, but taken as 0.1 eV. The transitions between bands are smeared by 0.1 eV, and their lifetimes, which would smooth peaks and dips, are left out.", "A reflectance is a flat surface's at normal incidence, and the colour is that of its mirror reflection in daylight. They and ε are means over polarisations. The film is free-standing and has that mean ε, and the sunlight is AM1.5G. The sphere is far smaller than the wavelength, and a value for a range is a mean over photon energy.", "Local fields would change ε most for light polarised perpendicular to its layers.", "The lowest plasmon is taken as the first energy at which ε₁ rises through zero with an ε₂ under 2, or under 5 if that zero is sharp. The strongest peak of energy loss can lie far higher. Over 8 eV ε₁ often grazes zero, so the plasmon can be many eV wide, and another zero could have counted. Its energy hasn't been tested against measurement."], "values": {"unscreened_plasma_energy_of_free_electrons_eV": 2.91, "least_unscreened_plasma_energy_over_polarisations_eV": 1.82, "polarisation_of_plasmon_and_onset": "in the direction in which the crystal conducts best", "lowest_plasmon_eV": 18.9, "interband_onset_eV": null, "reflectance_percent": {"450 nm": 40, "550 nm": 38, "633 nm": 36, "650 nm": 35}, "permittivity_at_633_nm": {"ε1": 13, "ε2": 7.4}, "interband_ε2": {"0.5 eV": 4.6, "0.75 eV": 5.2, "1 eV": 4.9, "1.25 eV": 2.9, "1.5 eV": 3.8, "2 eV": 7.6, "3 eV": 14, "5 eV": 6.0}, "colour_CIELAB": {"L*": 68, "a*": -2, "b*": -3, "C*": 3}, "sunlight_absorbed_by_an_opaque_piece_percent": 64, "daylight_through_a_10_nm_film_percent": 37, "width_of_hyperbolic_range_eV": 0.0, "absorption_of_a_small_sphere_in_water_um2_per_um3": {"400 to 700 nm": 7.9, "700 to 1350 nm": 4.2}, "mean_interband_ε2_from_800_to_2500_nm": 4.3}, "structure": {"cell": {"a": 6.47, "b": 3.704, "c": 6.594, "beta": 109.67}, "sites": [["Al", "1a", 0, 0, 0], ["Te", "1e", 0.5, 0.5, 0], ["Se", "2m", 0.2216, 0, 0.7417], ["Se", "2n", 0.2321, 0.5, 0.2402]], "relaxed_in": "r²SCAN+rVV10", "starting_structure": "a calculated one from the Alexandria database"}, "ground_state": {"method": "r²SCAN+rVV10", "program": "dft", "energy_above_hull_meV_per_atom": 80, "magnetic_order": "none"}, "notes_on_the_results": {"notes": ["The free electrons' plasma energy is 2.91 eV (3.6 at 5° from a, 3.0 along b and 1.8 nearly perpendicular to the ab plane). The plasmon is given for light polarised in the direction in which the crystal conducts best. That polarisation's ε₁ first rises through zero at 0.94 eV, but with an ε₂ of 7.3 that is too damped to count as a plasmon. The lowest zero that is sharp, or has little loss, is the plasmon at 18.90 eV.", "Up to 8 eV, the mean ε₂ of the transitions between bands has local peaks of 5.2 at 0.8 eV and 15 at 3.2 eV. For light polarised in the direction in which the crystal conducts best, the ε₂ of the transitions between bands is already over 1 at 0.3 eV, the lowest energy that is looked at, so no onset is given. A clear window, in which it stays under 1 just above the plasmon, is looked for only where the plasmon lies under 5 eV.", "At 633 nm, depending on the polarisation, the reflectance runs from 30 to 39%, a contrast of 9 points.", "Between 0.5 and 5 eV, a small sphere of it in water absorbs with its most prominent peak at 0.88 eV, where its cross-section for each volume is 7.8 μm² per μm³ and ε is −1.7 + 7.9i for the polarisation that absorbs most. By 5 eV that cross-section has risen further, to 72. The sphere's plasmon needs ε₁ near −3.5 and a small ε₂.", "From 3.34 eV to 5.43 eV, ε₁ is negative for one polarisation and positive for another, and that is the widest of several such stretches. But to count as hyperbolic it has to be larger in size than ε₂ in both, and no such range is 0.05 eV wide. Within that stretch it comes nearest at 3.80 eV, where ε is −3.9 + 13i nearly perpendicular to the bc plane and 4.7 + 13i at 4° from c."]}, "run_times": {"this_property": ["r²SCAN+rVV10 single point with independent-particle optics (6 atoms, 384 k-points, 192-point k-mesh for the optics, 84 bands, k·p interpolation between the k-points): 77 s on 4 vCPUs (Intel Xeon)."]}}